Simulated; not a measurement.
{"formula": "V3SBr4Cl3", "space_group": "Cm", "property": "refractive index and optical absorption", "method": {"name": "r²SCAN+U+rVV10 by independent particles, moved to HSE06's gap, without excitons, local fields, phonons or spin–orbit coupling", "program": "dft", "known_error": "We have no test on magnets, and in our tests on 54 other crystals with direct gaps over 1.2 eV, it missed the refractive index measured below the gap by 3% on average."}, "notes": ["HSE06 can hold up moments and open a false gap in a compound that is really a metal, as many with one d electron or a mixed valence are.", "The onsets share the error of HSE06's gap. In our tests on 44 magnetic insulators of 3d metals, HSE06 missed the measured gap, mostly an edge of absorption, by 0.7 eV on average, and was usually too wide.", "The remaining notes are on the crystal's structure and ground state.", "In our tests on five chlorides and bromides, the gap in r²SCAN with a U was up to 1.5 eV too narrow.", "r²SCAN+U+rVV10 can choose the wrong magnetic order, or give one to a crystal that really has none.", "With a U, an order of the d orbitals can distort a crystal far more than it really does."], "caution": "Some of these results are doubtful; see the notes after them.", "values": {"refractive_index_at_long_wavelengths": 2.18, "electronic_permittivity": 4.77, "refractive_index_at_589_nm": 2.36, "refractive_index_at_589_nm_by_polarisation": {"at 31° from c": 2.15, "at 32° from a": 2.34, "along b": 2.58}, "birefringence_at_long_wavelengths": 0.241, "birefringence_at_589_nm": 0.421, "abbe_number": null, "onset_of_direct_absorption_at_1_per_μm_eV": 2.4, "onset_above_band_gap_eV": 0.02, "onset_of_direct_absorption_at_10_per_μm_eV": 2.52, "direct_absorption_at_589_nm_per_μm": 0, "efficiency_of_an_ideal_solar_cell_0.5_μm_thick_by_direct_absorption_percent": 14.4}, "structure": {"cell": {"a": 12.532, "b": 7.119, "c": 5.939, "beta": 90.53}, "sites": [["V", "2a", 0, 0, 0], ["V", "4b", 0.2366, 0.232, 0.9937], ["S", "2a", 0.1586, 0, 0.7663], ["Br", "2a", 0.6571, 0, 0.7635], ["Br", "2a", 0.8243, 0, 0.2477], ["Br", "4b", 0.4086, 0.2507, 0.766], ["Cl", "2a", 0.3149, 0, 0.2341], ["Cl", "4b", 0.0792, 0.2359, 0.2282]], "relaxed_in": "r²SCAN+U+rVV10 (U = 1 eV on V)", "starting_structure": "a calculated one, made by putting other elements into a structure from the Materials Project or the Crystallography Open Database and relaxing it with the learned potential PET-OMat"}, "ground_state": {"method": "r²SCAN+U+rVV10", "program": "dft", "energy_above_hull_meV_per_atom": 34, "magnetic_order": "antiferromagnetic"}, "notes_on_the_results": {"notes": ["Every transition is moved up by 1.23 eV, which makes the least direct gap 2.38 eV, as in HSE06. That is also its band gap.", "The transition across r²SCAN+U+rVV10's least direct gap is weak: its Kane energy 2|p|²/m is 0.01 eV, as a mean over polarisations. No transition at that point up to 3.0 eV higher has a mean Kane energy of 1 eV.", "Some polarisation reaches 1 per μm at 2.39 eV, and at 2.53 eV all of them do, a spread of 0.14 eV. The first polarisation lies at 25° from c and the last at 33° from a, 81° apart.", "Up to 9 eV, the mean ε₂, smoothed by 0.1 eV, has peaks of 1.7 at 2.6 eV, 1.5 at 3.4 eV and 5.5 at 5.8 eV.", "The mean index rises by 0.2438 from 656 to 486 nm, for an Abbe number of 5.6, which doesn't count, since the crystal absorbs at or near those wavelengths.", "Sunlight (AM1.5G) offers 7.8 mA/cm² above the band gap of 2.38 eV, of which a film 500 nm thick on a mirror, with no reflection at its front, absorbs 7.5. With only the radiative loss of a perfect absorber with that gap, a film's efficiency would be 14.4%. That is as uncertain as the absorption near the edge.", "The shift exceeds the gap that it corrects, so the strength of the absorption near the edge is uncertain. Where that absorption is strong, the index is uncertain too, even at long wavelengths. In a magnet one shift for all transitions is crude, and those within an ion's own shell, which colour many such crystals, are missing. Local fields would lower the index and the absorption most for light polarised perpendicular to its layers. In our tests on four layered semiconductors, that index less the one within the layers was 0.2 to 0.6 too high, so a large birefringence may be half the real one, and a small one many times too small or of the wrong sign.", "The remaining notes are on the crystal's structure and ground state.", "The crystal's relaxation began in space group P3m1 with 11 atoms in the primitive cell, and didn't keep that symmetry."]}, "run_times": {"this_property": ["HSE06 single point with band energies (22 atoms, 18 k-points, bands at 7 k-points, spin-polarised): 81 s on 32 vCPUs (AMD EPYC).", "r²SCAN+U+rVV10 single point with independent-particle optics (22 atoms, 96 k-points, 221 bands, k·p interpolation between the k-points, spin-polarised): 2.2 min on 16 vCPUs (AMD EPYC).", "r²SCAN+U+rVV10 single point with independent-particle optics (22 atoms, 96 k-points, 1 k-point for the optics, 63 empty bands, spin-polarised): 3.3 min on 16 vCPUs (Intel Xeon).", "Together these used 2.2 vCPU-hours."]}}